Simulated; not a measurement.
{"formula": "C6H15NO8", "space_group": "P2_1", "property": "Seebeck coefficient against doping and temperature", "of": {"carriers": "electrons"}, "method": {"name": "Boltzmann equation at a constant relaxation time, on HSE06's bands with spin–orbit coupling, as our own script fitted them to its levels and r²SCAN's", "program": "The DFT code and BoltzTraP2 26.3.1", "known_error": "In our only tests with gaps over 1 eV in r²SCAN, on three oxides and TiCoSb, whose gaps reach 2.2 eV, it fell short of all 14 measured coefficients, typically by a third. Our checks add no k-points between the lines that a note describes, so a value can occasionally be off by several times what they show, above all where many bands cross near an edge, as in a supercell."}, "notes": ["Each mass is that of one parabolic band with as many electrons and the same conductivity or Seebeck coefficient.", "While one sign of carrier conducts, the coefficient depends on how the relaxation time changes with energy, and not on its length. The second set of values has scattering in proportion to the density of states, which in doped crystals missed measurements by more, nearly always falling short, and sometimes had the wrong sign.", "The highest power factor is sought among the dopings of 10¹⁷ to 10²¹ per cm³ that give the coefficient the carriers' own sign, and leave the Fermi level within 0.5 eV of the gap.", "Doping only moves the Fermi level in the static crystal's bands, which is crude at 10²¹ per cm³. Phonon drag and polarons are left out, and whether the crystal can be so doped or so heated isn't calculated.", "The remaining notes are on the crystal's structure and ground state.", "The gap in r²SCAN+rVV10 is typically 20 to 30% too narrow, by our tests."], "caution": "Some of these results are doubtful; see the notes after them.", "values": {"net_doping_per_cm3": [1e+18, 1e+19, 1e+20, 1e+21], "seebeck_coefficient_microvolt_per_K": {"300 K": [-715, -517, -318, -115], "600 K": [-749, -550, -351, -146], "900 K": [-761, -562, -363, -156]}, "seebeck_coefficient_with_scattering_by_density_of_states_microvolt_per_K": {"300 K": [-714, -516, -317, -108], "600 K": [-737, -539, -339, -130], "900 K": [-749, -550, -351, -142]}, "seebeck_coefficient_by_axis_microvolt_per_K": {"best conducting": {"300 K": [-721, -522, -323, -118], "600 K": [-751, -553, -354, -148], "900 K": [-762, -564, -364, -157]}, "second": {"300 K": [-674, -476, -276, -79], "600 K": [-725, -527, -328, -127], "900 K": [-746, -548, -349, -144]}, "third": {"300 K": [-666, -468, -269, null], "600 K": [null, null, null, null], "900 K": [null, null, null, null]}}, "conductivity_over_relaxation_time_1e18_per_ohm_m_s": {"300 K": [0.004, 0.04, 0.4, 3.5], "600 K": [0.0028, 0.028, 0.27, 2.4], "900 K": [0.002, 0.02, 0.2, 1.7]}, "conductivity_over_relaxation_time_by_axis_1e18_per_ohm_m_s": {"best conducting": {"300 K": [0.011, 0.11, 1.0, 9.7], "600 K": [0.0076, 0.076, 0.75, 6.6], "900 K": [0.0054, 0.054, 0.54, 4.7]}, "second": {"300 K": [0.0012, 0.012, 0.11, 0.74], "600 K": [0.00062, 0.0062, 0.06, 0.48], "900 K": [0.0004, 0.004, 0.04, 0.33]}, "third": {"300 K": [0.00027, 0.0027, 0.026, null], "600 K": [null, null, null, null], "900 K": [null, null, null, null]}}, "fermi_level_above_the_conduction_band_bottom_eV": {"300 K": [-0.17, -0.11, -0.05, 0.03], "600 K": [-0.38, -0.26, -0.14, 0.0], "900 K": [-0.6, -0.42, -0.24, -0.05]}, "conductivity_mass_in_electron_masses": {"300 K": [7.0, 7.1, 7.1, 8.0], "600 K": [10, 10, 10, 12], "900 K": [14, 14, 14, 17]}, "seebeck_mass_in_electron_masses": {"300 K": [5.6, 5.6, 5.4, 4.3], "600 K": [3.6, 3.6, 3.6, 2.9], "900 K": [2.6, 2.6, 2.6, 2.2]}, "highest_power_factor_over_relaxation_time_1e10_W_per_m_K2_s": {"300 K": 5.9, "600 K": 5.7, "900 K": 4.5}, "doping_at_that_power_factor_per_cm3": {"300 K": 4e+20, "600 K": 6e+20, "900 K": 6e+20}, "seebeck_coefficient_at_that_power_factor_microvolt_per_K": {"300 K": -190, "600 K": -199, "900 K": -203}, "gap_of_these_bands_eV": 6.35}, "structure": {"cell": {"a": 7.382, "b": 7.473, "c": 8.617, "beta": 92.51}, "sites": [["C", "2a", 0.1552, 0, 0.3379], ["C", "2a", 0.2048, 0.1892, 0.2868], ["C", "2a", 0.2917, 0.71, 0.4223], ["C", "2a", 0.2959, 0.6433, 0.9377], ["C", "2a", 0.334, 0.9024, 0.3793], ["C", "2a", 0.3259, 0.8352, 0.8891], ["H", "2a", 0.0552, 0.3545, 0.7391], ["H", "2a", 0.0133, 0.6359, 0.9548], ["H", "2a", 0.0755, 0.0111, 0.4417], ["H", "2a", 0.1252, 0.7165, 0.1127], ["H", "2a", 0.1277, 0.4953, 0.0768], ["H", "2a", 0.1889, 0.8223, 0.6884], ["H", "2a", 0.2457, 0.2467, 0.582], ["H", "2a", 0.2243, 0.116, 0.7263], ["H", "2a", 0.2849, 0.5557, 0.837], ["H", "2a", 0.3145, 0.4579, 0.3576], ["H", "2a", 0.3257, 0.9233, 0.9901], ["H", "2a", 0.3964, 0.9658, 0.4838], ["H", "2a", 0.4107, 0.6004, 0.0122], ["H", "2a", 0.4601, 0.8414, 0.8395], ["H", "2a", 0.4488, 0.3438, 0.7339], ["O", "2a", 0.0552, 0.9098, 0.2187], ["O", "2a", 0.1746, 0.2408, 0.1516], ["O", "2a", 0.189, 0.9002, 0.7809], ["O", "2a", 0.2081, 0.6739, 0.539], ["O", "2a", 0.2355, 0.2433, 0.6962], ["O", "2a", 0.2807, 0.283, 0.3958], ["O", "2a", 0.3485, 0.5922, 0.3251], ["O", "2a", 0.442, 0.9179, 0.2506], ["N", "2a", 0.1291, 0.6203, 0.0266]], "relaxed_in": "r²SCAN+rVV10", "starting_structure": "a measured one from the Crystallography Open Database"}, "ground_state": {"method": "r²SCAN+rVV10", "program": "dft", "energy_above_hull_meV_per_atom": 132, "magnetic_order": "none"}, "notes_on_the_results": {"notes": ["The electrons are so heavy that they may hop rather than move in bands, which the calculation assumes.", "The bands are r²SCAN's, corrected by a fit to HSE06's own levels at 35 k-points. Near the edges the fit misses a point that is left out of it by about 1 meV, on average.", "The bands have a gap of 6.35 eV, against a gap of 5.06 eV in r²SCAN with spin–orbit coupling.", "Within 0.3 eV of their bottom, the conduction bands have minima at the zone-boundary point k = (0, 0, 0.5) (one valley) and at the zone-boundary point k = (0.5, 0, −0.5) (one valley, 0.09 eV higher). Here k is in the reciprocal axes of the conventional cell. Valleys with a barrier of under 15 meV between them count as one. Where two bands cross, the interpolation can make the crossing look like a valley.", "The sums count the calculated bands' states within 1.2 eV of the band edges, with BoltzTraP2's limit on the Fermi function's argument (fd._FD_XMAX) set to 60. For the second set, our script finds the mean squared velocity at each energy in bins of 0.005 meV, on up to eight randomly shifted k-meshes.", "BoltzTraP2 interpolated the bands from 191 k-points that symmetry leaves distinct, and misses further points near the edges by about 1 meV. The crystal's lattice planes lie up to 8.6 Å apart, so each k-point near a band edge was put on a line of 12 across the zone, at right angles to those planes. As a check, the sums were repeated with lines of half as many, and with a Fourier series that is smoother from one line to the next, each time with other random shifts. That changes the given tables of Seebeck coefficients and conductivities by 1% or less, with a coefficient's size taken as at least 86 μV/K and at most 500. The values along an axis are null wherever it conducts under 2% as well as the best, since the fit's errors of a few meV can exceed the bands' own dispersion along it.", "The values without an axis are for grains of all orientations side by side. In so low a symmetry the axes are the conductivity's principal ones, which are found anew at each doping and temperature. It can conduct under 5% as well along the third as it does at best, so the coefficient there is of little use.", "The remaining notes are on the crystal's structure and ground state.", "Its volume ends 5% smaller than in the measured structure from which it began. The calculation leaves out thermal and zero-point expansion."]}, "run_times": {"this_property": ["r²SCAN single point, 2 runs (60 atoms): 10 s (3×3×3 k-mesh) and 25 s (90 k-points) on 16 vCPUs (AMD EPYC).", "r²SCAN single point with band energies, 2 runs (60 atoms, 3×3×3 k-mesh): 21 s (bands at 33 k-points) and 33 s (bands at 71 k-points) on 16 vCPUs (AMD EPYC).", "r²SCAN+SOC single point with band energies, 4 runs (60 atoms, 3×3×3 k-mesh): from 53 s (bands at 5 k-points) to 88 s (bands at 45 k-points) on 16 vCPUs (Intel Xeon), summing to 5.0 min.", "Gaussian-process model of a hybrid's correction to the bands, 3 runs: 1 to 2 s each on 4 vCPUs (AMD EPYC), summing to 5 s.", "HSE06+SOC single point with band energies, 3 runs (60 atoms, 8 k-points, light settings): from 3.9 min to 6.1 min (both of those: bands at 9 k-points) on 32 vCPUs (Intel Xeon), summing to 15 min.", "r²SCAN+SOC single point with band energies, 2 runs (60 atoms, 3×3×3 k-mesh, bands at 65 k-points): 3.5 to 5.5 min each on 16 vCPUs (Intel Xeon).", "BoltzTraP2, band interpolation and Boltzmann transport, 3 runs (60 atoms, 32 bands): from 52 s (97 irreducible k-points) to 59 s (191 irreducible k-points) on 4 vCPUs (AMD EPYC), summing to 2.8 min.", "BoltzTraP2, band interpolation and search for valleys (60 atoms, 32 bands, 67 irreducible k-points): 4 s on 4 vCPUs (AMD EPYC).", "Together these used 13 vCPU-hours."]}}